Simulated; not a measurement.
{"material": "amorphous SiO₂/largely crystalline HfO₂ with an oxide layer of 75% Mg and 25% Ca", "family": "dipole layers between amorphous silica and largely crystalline hafnia", "design": {"dopant": "Mg", "codopant": "Ca", "share": 25}, "added_cations_1e14_per_cm2": {"Ca": 1.81, "Mg": 5.44}, "method": "Learned potentials made this structure. NEP89 quenched the two films, and PET-MAD relaxed them, and then, with every mass set to 25 u, melted the middle of the stack at 5000 K, held it at 3200 K for 4.5 ps, cooled it to 1400 K in 9 ps and then to 100 K, and relaxed it. r²SCAN at 500 eV (PAW, Γ point, dipole correction) then relaxed it for up to 12 steps, towards 0.12 eV/Å. Atoms tagged 0 stayed where the potentials put them, and those tagged 2 moved as one body. The undoped stacks' and crystalline oxides' values were calculated beforehand in the DFT code, with the same PAW files. A threshold shift is the vacuum step of a blank, which is the same stack with a layer of HfO₂, less this stack's.", "check_against_measurements": "This method missed its check: for six elements, differences between mean shifts were 0.32 V off, where 0.25 was allowed and predicting no change gives 0.44. That supports a large change's direction, and not its size. The other quantities are unchecked. No measured shift was compared for Ca.", "limits": "There is no silicon channel, gate metal or fixed charge, and the layer was put at the interface by hand. The potentials have no explicit long-range electrostatics. PET-MAD's energies favour large dipoles more than r²SCAN's do, so it probably exaggerates differences between layers. The slab's free faces can set its gap. The melt's height is fixed by an assumed volume for each oxide, which the added thickness mostly repeats.", "note": "This is one small glass. Its step scatters from glass to glass by 0.6 to 1.2 V, depending on the layer, so only the mean of many is a prediction. A state's shares are as the DFT code divides it among the atoms, and another division would give other shares.", "zero_of_the_shifts": "The blank only adds HfO₂ to HfO₂, which should shift nothing, yet its vacuum step lies 0.26 ± 0.05 V from that of the stack with no layer, for an unknown cause. So the zero of these shifts is unsure by about that much, and those from the blank were mostly more negative than the measured ones.", "threshold_shift_of_all_cells_V": {"mean": -0.391, "standard_error": 0.074, "cells": 128, "mean_from_the_stack_with_no_layer": -0.126}, "r2SCAN": {"vacuum_step_hafnia_less_silica_eV": -0.098, "slab_gap_eV": 3.71, "highest_filled_state_shares": {"O": 0.94, "Si": 0.0, "Hf": 0.06, "Mg": 0.0, "Ca": 0.0}, "lowest_empty_state_shares": {"O": 0.59, "Si": 0.11, "Hf": 0.01, "Mg": 0.29, "Ca": 0.0}, "threshold_shift_V": -0.993, "largest_force_left_eV_per_angstrom": 0.245, "dopants": {"Ca": {"effective_coordination_number": 4.37, "oxygen_bond_angstrom": 2.33, "share_of_its_oxygens_on_Si": 0.22, "share_of_its_oxygens_on_Hf": 0.89}, "Mg": {"effective_coordination_number": 3.99, "oxygen_bond_angstrom": 2.009, "share_of_its_oxygens_on_Si": 0.52, "share_of_its_oxygens_on_Hf": 0.62}}, "Si_O_Si_bridges": 43, "oxygens_on_one_Si": 11, "O_O_bonds": 0}, "structure_from_the_learned_potentials": {"cell_angstrom": [10.5, 10.5, 28.0], "elements": "O O O Si O O Si Si O O O O O O Si O O Si Si O O O Si O O Si Si Si Si O O O Si Si O O O O O O O O O Si O Si O O O O O O Si Si Si O Si O Si O Si O O Si O Si Si O O O O O O O Hf Hf O O O Hf O O O Hf O Hf Hf O O O O Hf O Hf O O Hf O Hf O Hf O O Hf O Hf O O O O O O Hf O O O O Hf Hf Hf O O O O O Hf O Hf O O O Hf Hf Hf O O Hf O Hf O O O O O Mg O O Ca Mg O O Ca Mg Mg Mg O O Mg O O", "tags": "0101010001001100011110011111000000101000011100110011001110000000111100112121111221111222211111112111122221221222211122112221111212112112212211211111111111111111", "positions_angstrom": [[1.491, 1.993, 8.655], [2.43, 4.519, 10.046], [9.067, 2.102, 5.149], [5.443, 7.507, 11.034], [9.126, 8.83, 7.306], [5.692, 8.038, 12.518], [10.117, 4.784, 8.03], [3.852, 3.66, 6.318], [1.049, 8.034, 7.373], [4.388, 6.177, 11.115], [8.272, 7.332, 5.306], [5.706, 0.946, 7.876], [7.142, 1.96, 9.846], [0.585, 10.054, 8.8], [5.2, 6.271, 6.932], [8.322, 10.027, 5.111], [3.523, 3.583, 7.878], [0.59, 0.957, 9.574], [4.829, 3.91, 13.746], [0.388, 9.202, 16.26], [8.365, 9.121, 11.708], [2.605, 4.09, 5.405], [10.39, 8.672, 8.309], [1.305, 0.841, 11.04], [9.674, 5.781, 12.084], [8.602, 2.268, 10.868], [8.058, 8.655, 10.228], [9.463, 4.619, 11.018], [1.323, 4.971, 5.78], [8.034, 4.657, 5.502], [4.728, 7.453, 5.926], [4.507, 6.543, 8.38], [7.152, 0.854, 8.627], [3.943, 8.838, 6.222], [2.402, 7.17, 9.741], [4.949, 4.838, 6.228], [10.117, 4.985, 9.597], [9.481, 3.463, 7.326], [6.614, 1.457, 5.43], [8.233, 0.871, 7.408], [0.058, 4.29, 5.04], [7.384, 9.886, 9.338], [1.887, 2.601, 12.822], [3.697, 7.831, 8.994], [1.112, 4.947, 7.408], [1.286, 8.006, 5.761], [9.543, 1.404, 9.81], [3.406, 2.231, 10.386], [4.82, 10.1, 5.796], [6.773, 6.34, 7.193], [7.957, 3.976, 10.786], [9.519, 8.106, 9.587], [9.26, 3.594, 5.709], [5.319, 1.043, 6.285], [2.656, 3.107, 9.194], [4.576, 8.555, 10.139], [2.595, 1.628, 11.74], [9.29, 6.03, 7.391], [9.034, 8.709, 5.682], [0.013, 8.662, 5.032], [8.076, 6.075, 6.31], [2.578, 8.879, 5.372], [1.52, 6.485, 5.283], [8.101, 0.973, 5.785], [6.913, 7.409, 10.3], [2.746, 5.947, 10.796], [0.438, 6.097, 13.106], [3.757, 5.164, 14.067], [3.565, 8.89, 7.801], [4.25, 2.17, 5.889], [3.512, 0.581, 12.572], [8.316, 1.699, 12.338], [7.038, 5.353, 22.261], [8.854, 0.794, 17.139], [4.326, 5.59, 22.361], [3.874, 0.559, 14.491], [5.905, 0.314, 14.544], [3.542, 9.539, 20.247], [9.877, 2.421, 14.923], [4.442, 1.687, 22.4], [8.35, 0.238, 22.403], [6.271, 4.279, 14.378], [7.253, 3.509, 19.089], [9.136, 9.931, 18.62], [8.648, 5.904, 15.952], [7.107, 7.28, 21.575], [1.543, 3.546, 20.792], [5.404, 7.303, 22.794], [0.123, 3.47, 22.38], [0.042, 0.151, 13.825], [2.292, 6.823, 16.391], [0.245, 0.71, 15.647], [6.944, 6.008, 18.061], [3.957, 6.789, 15.288], [8.489, 1.123, 19.911], [10.08, 3.184, 11.426], [9.7, 9.06, 22.196], [2.404, 3.968, 18.992], [1.717, 8.405, 17.72], [0.149, 6.962, 17.663], [7.114, 1.936, 17.924], [8.166, 8.038, 22.968], [8.453, 6.163, 20.43], [9.316, 5.09, 21.955], [5.833, 1.937, 20.968], [4.39, 10.454, 18.566], [2.856, 2.097, 21.319], [5.036, 5.377, 20.546], [6.506, 0.04, 18.82], [2.471, 5.003, 21.798], [3.12, 10.479, 22.56], [8.625, 8.994, 20.486], [6.528, 3.859, 20.813], [4.136, 8.865, 14.718], [4.672, 5.573, 16.74], [3.74, 8.855, 17.589], [10.399, 6.75, 22.441], [4.315, 8.917, 22.03], [9.471, 7.785, 15.809], [6.221, 8.818, 14.204], [4.773, 3.637, 22.875], [5.634, 10.498, 22.521], [8.161, 3.277, 21.859], [6.034, 7.092, 15.249], [0.591, 9.739, 18.849], [8.895, 6.091, 18.404], [0.583, 4.948, 14.225], [9.527, 1.782, 21.738], [1.937, 3.808, 16.396], [0.348, 0.332, 22.348], [2.261, 6.912, 19.129], [6.645, 5.23, 16.187], [6.97, 0.097, 20.895], [1.481, 5.208, 17.715], [5.046, 1.718, 17.574], [3.019, 7.33, 22.256], [1.829, 0.201, 20.827], [4.13, 2.647, 14.563], [1.435, 6.808, 21.049], [5.94, 8.751, 20.627], [0.499, 1.832, 20.317], [0.227, 5.191, 20.334], [0.977, 8.776, 21.164], [8.239, 8.851, 14.682], [6.024, 3.367, 10.721], [0.004, 7.482, 13.865], [1.787, 6.146, 12.116], [4.761, 6.727, 18.68], [9.575, 9.137, 13.106], [10.051, 4.536, 17.713], [2.75, 0.979, 18.827], [7.425, 2.124, 14.383], [3.033, 2.527, 17.572], [2.201, 3.749, 14.442], [10.414, 1.982, 12.971], [8.557, 8.233, 17.666], [2.248, 0.911, 15.726], [9.86, 4.194, 15.73], [7.379, 3.271, 16.444], [5.018, 3.506, 12.233]]}, "structure_after_r2SCAN": {"cell_angstrom": [10.5, 10.5, 28.0], "elements": "O O O Si O O Si Si O O O O O O Si O O Si Si O O O Si O O Si Si Si Si O O O Si Si O O O O O O O O O Si O Si O O O O O O Si Si Si O Si O Si O Si O O Si O Si Si O O O O O O O Hf Hf O O O Hf O O O Hf O Hf Hf O O O O Hf O Hf O O Hf O Hf O Hf O O Hf O Hf O O O O O O Hf O O O O Hf Hf Hf O O O O O Hf O Hf O O O Hf Hf Hf O O Hf O Hf O O O O O Mg O O Ca Mg O O Ca Mg Mg Mg O O Mg O O", "tags": "0101010001001100011110011111000000101000011100110011001110000000111100112121111221111222211111112111122221221222211122112221111212112112212211211111111111111111", "positions_angstrom": [[1.491, 1.993, 8.655], [2.379, 4.404, 9.996], [9.067, 2.102, 5.149], [5.491, 7.255, 10.942], [9.126, 8.83, 7.306], [5.787, 7.431, 12.486], [10.117, 4.784, 8.03], [3.852, 3.66, 6.318], [1.049, 8.034, 7.373], [4.51, 5.885, 10.835], [8.272, 7.332, 5.306], [5.706, 0.946, 7.876], [7.271, 2.005, 9.78], [0.675, 10.011, 8.764], [5.2, 6.271, 6.932], [8.322, 10.027, 5.111], [3.523, 3.583, 7.878], [0.685, 0.902, 9.555], [5.273, 3.722, 13.617], [0.984, 9.11, 16.163], [8.177, 8.89, 11.854], [2.605, 4.09, 5.405], [10.39, 8.672, 8.309], [1.477, 0.77, 10.974], [9.917, 5.673, 12.124], [8.766, 2.214, 10.831], [8.003, 8.62, 10.243], [9.664, 4.551, 11.036], [1.323, 4.971, 5.78], [8.034, 4.657, 5.502], [4.728, 7.453, 5.926], [4.507, 6.543, 8.38], [7.152, 0.854, 8.627], [3.943, 8.838, 6.222], [2.422, 7.085, 9.688], [4.949, 4.838, 6.228], [10.138, 5.036, 9.583], [9.481, 3.463, 7.326], [6.614, 1.457, 5.43], [8.233, 0.871, 7.408], [0.058, 4.29, 5.04], [7.379, 9.913, 9.418], [2.255, 2.517, 12.659], [3.7, 7.823, 9.0], [1.112, 4.947, 7.408], [1.286, 8.006, 5.761], [9.634, 1.303, 9.761], [3.566, 2.139, 10.218], [4.82, 10.1, 5.796], [6.773, 6.34, 7.193], [8.152, 3.914, 10.851], [9.525, 8.214, 9.656], [9.26, 3.594, 5.709], [5.319, 1.043, 6.285], [2.695, 3.034, 9.162], [4.586, 8.42, 10.215], [2.879, 1.494, 11.598], [9.29, 6.03, 7.391], [9.034, 8.709, 5.682], [0.013, 8.662, 5.032], [8.076, 6.075, 6.31], [2.578, 8.879, 5.372], [1.52, 6.485, 5.283], [8.101, 0.973, 5.785], [6.937, 7.346, 10.131], [2.844, 5.811, 10.663], [0.758, 6.013, 13.056], [4.214, 4.973, 13.873], [3.565, 8.89, 7.801], [4.25, 2.17, 5.889], [3.811, 0.406, 12.319], [8.638, 1.521, 12.256], [8.142, 5.17, 21.958], [9.78, 0.674, 16.853], [5.43, 5.408, 22.058], [4.409, 0.321, 14.198], [6.444, 0.116, 14.039], [4.675, 9.402, 19.916], [10.617, 2.312, 14.691], [5.546, 1.505, 22.097], [9.454, 0.056, 22.1], [6.735, 4.142, 14.191], [8.321, 3.333, 18.77], [10.216, 9.761, 18.338], [9.332, 5.9, 15.754], [8.211, 7.098, 21.272], [2.648, 3.364, 20.489], [6.508, 7.12, 22.491], [1.227, 3.288, 22.077], [0.502, -0.027, 13.571], [2.982, 6.715, 16.029], [0.866, 0.589, 15.373], [7.692, 5.834, 17.809], [4.653, 6.678, 14.94], [9.633, 0.895, 19.602], [10.312, 3.105, 11.3], [10.804, 8.878, 21.893], [3.365, 3.832, 18.642], [2.598, 8.24, 17.409], [0.98, 6.87, 17.589], [8.11, 1.797, 17.582], [9.27, 7.856, 22.664], [9.557, 5.98, 20.127], [10.42, 4.907, 21.652], [6.937, 1.754, 20.664], [5.41, 10.309, 18.168], [3.96, 1.914, 21.016], [6.14, 5.195, 20.243], [7.499, -0.022, 18.562], [3.576, 4.82, 21.495], [4.224, 10.297, 22.257], [9.729, 8.811, 20.183], [7.632, 3.676, 20.51], [4.724, 8.753, 14.425], [5.387, 5.529, 16.447], [4.613, 8.718, 17.251], [11.503, 6.567, 22.138], [5.419, 8.734, 21.727], [10.014, 7.808, 15.604], [6.844, 8.673, 13.722], [5.877, 3.455, 22.572], [6.738, 10.315, 22.218], [9.265, 3.095, 21.556], [6.751, 7.015, 14.935], [1.67, 9.652, 18.614], [9.688, 5.977, 18.096], [0.985, 4.894, 14.159], [10.631, 1.599, 21.434], [2.667, 3.67, 16.155], [1.452, 0.15, 22.045], [3.242, 6.774, 18.788], [7.34, 5.205, 15.912], [8.074, -0.085, 20.592], [2.26, 5.061, 17.481], [6.141, 1.5, 17.048], [4.123, 7.148, 21.953], [2.933, 0.018, 20.524], [4.706, 2.411, 14.432], [2.539, 6.625, 20.746], [7.044, 8.569, 20.324], [1.602, 1.656, 20.017], [1.342, 4.995, 20.05], [2.081, 8.594, 20.86], [8.744, 8.845, 14.518], [6.225, 3.524, 10.543], [0.41, 7.475, 13.65], [2.052, 6.044, 12.044], [5.625, 6.611, 18.444], [9.902, 9.071, 12.876], [10.818, 4.422, 17.464], [3.859, 0.894, 18.482], [7.695, 1.997, 14.234], [3.863, 2.407, 17.182], [2.582, 3.687, 14.231], [10.803, 1.825, 12.778], [9.288, 8.118, 17.488], [2.876, 0.678, 15.487], [10.278, 4.0, 15.596], [8.306, 3.262, 16.1], [5.359, 3.284, 12.1]]}, "run_times": ["melt and quench of 2 cells with the learned potential PET-MAD, 64 runs (160 atoms): 2,763 to 6,867 s each on 4 vCPUs (AMD EPYC).", "r²SCAN relaxation, 128 runs (160 atoms): 96 to 1,149 s each on 16 vCPUs (AMD EPYC, Intel Xeon).", "HSE06 single point, 4 runs (160 atoms): 396 to 776 s each on 16 vCPUs (AMD EPYC, Intel Xeon)."]}